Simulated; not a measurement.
{"formula": "TiN", "space_group": "Fm-3m", "property": "sound speeds, the Debye temperature, and rough estimates of the thermal conductivity", "method": {"name": "Christoffel's equation for sound, starting from the crystal as relaxed in AM05", "program": "VASP 6.6.1", "run_in": "AM05", "by_quantity": ["Debye temperature, longitudinal speed of sound, transverse speed of sound: AM05, from the elastic constants"], "in_general": "The elastic constants, from strained cells in the ground state's own method, give the speeds and the Debye temperature. Cahill's model gives the conductivity of a glass, and Slack's formula a rough one for the crystal, with no scattering calculated and the anharmonicity guessed from Poisson's ratio. In our test on 51 measured crystals, with r²SCAN's elastic constants, Slack's was typically off by a factor of 2.6, either way. The ground state's own program gives the stresses. Our own scripts fit the elastic constants to them, and apply the published formulas."}, "structure": {"cell": {"a": 4.199}, "sites": [["Ti", "4a", 0, 0, 0], ["N", "4b", 0.5, 0.5, 0.5]], "relaxed_in": "AM05", "starting_structure": "a measured one from the Crystallography Open Database"}, "values": {"longitudinal_sound_speed_of_a_polycrystal_in_km/s": 10.15, "shear_sound_speed_of_a_polycrystal_in_km/s": 6.05, "Debye_mean_of_the_sound_speeds_in_km/s": 6.67, "highest_sound_speed_in_any_direction_in_km/s": 10.81, "lowest_sound_speed_in_any_direction_in_km/s": 5.56, "acoustic_impedance_of_a_polycrystal_in_MRayl": 56.4, "Debye_temperature_from_the_elastic_constants_in_K": 946, "least_lattice_thermal_conductivity_at_300_K_by_Cahill's_model_in_W/(m_K)": 1.73, "lattice_thermal_conductivity_at_300_K_by_Slack's_formula_in_W/(m_K)": null}, "notes_on_the_results": {"notes": ["Sound, from the elastic constants by VASP's AM05: in a polycrystal 10.15 km/s lengthwise and 6.05 in shear, from a bulk modulus of 301 GPa, a shear modulus of 203 GPa and a density of 5.55 g/cm³. Its acoustic impedance is 56.4 MRayl.", "The three waves' speeds in km/s are 10.81, 5.56 and 5.56 along a. Over all directions they range from 5.56 to 10.81.", "Debye temperature: 946 K, from a mean speed of 6.67 km/s, which is over the single crystal's directions and weights the slowest waves most.", "Cahill's model gives 1.73 W/(m K) at 300 K for the conductivity that its lattice would have as a glass, which is roughly the least that it could have.", "In AM05 it is a metal, whose electrons carry and scatter heat, so Slack's estimate is left out."]}, "run_times": {"this_calculation": ["The learned potential PET-OMat, finite-difference Hessian to precondition DFT's relaxation, 2 runs (2 atoms): 1 s each on 4 vCPUs (AMD EPYC).", "VASP, AM05 relaxation in a fixed cell for the elastic constants, 2 runs (2 atoms, 27×27×27 k-mesh, 1 step): 88 to 97 s each on 16 vCPUs.", "Together these used 49 vCPU-minutes."]}}